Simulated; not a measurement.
{"formula": "Ge3N4", "space_group": "Fd-3m", "property": "relaxed structure and ground state", "method": {"name": "r²SCAN", "program": "ABINIT 10.8.3", "in_general": "The crystal is relaxed with density functional theory in ABINIT, a plane-wave PAW code, using r²SCAN, a meta-GGA functional, with spin. DFT starts from a learned potential's guess (PET-MAD or PET-OMat) where that lies near the starting structure, and from the starting structure too where the guess goes far. A few collinear magnetic orders are tried wherever a moment survives, and the relaxation keeps the starting symmetry unless such an order lowers it. All this is at 0 K, for perfectly ordered crystals, without zero-point energy, spin–orbit coupling, a Hubbard U or long-range dispersion forces. ABINIT's PAW files are the JTH set, which was made with PBE.", "caveats": ["With this program's PAW files, the formation energies of some oxides, nitrides and fluorides lay 0.04 to 0.07 eV per atom from another program's in tests."]}, "values": {"volume_Å3_per_atom": 10.02, "density_g_per_cm3": 6.49, "formation_energy_eV_per_atom": 0.008, "band_gap_eV": 2.59, "least_direct_gap_eV": 2.62, "magnetic_order": "none"}, "structure": {"origin_choice": 2, "cell": {"a": 8.248}, "sites": [["Ge", "8a", 0.125, 0.125, 0.125], ["Ge", "16d", 0.5, 0.5, 0.5], ["N", "32e", 0.2581, 0.2581, 0.2581]], "relaxed_in": "r²SCAN", "starting_structure": "a calculated one from the Materials Project", "before_relaxation": {"space_group": "Fd-3m", "origin_choice": 2, "cell": {"a": 8.312}, "sites": [["Ge", "8a", 0.125, 0.125, 0.125], ["Ge", "16d", 0.5, 0.5, 0.5], ["N", "32e", 0.2582, 0.2582, 0.2582]]}}, "notes_on_the_results": {"notes": ["Relaxed Ge₃N₄: space group Fd-3m, 14 atoms in the primitive cell, 10.02 Å³ per atom, 6.49 g/cm³", "Neighbours: Ge1 has 4 N at 1.90 Å [GeN₄ tetrahedron]. Ge2 has 6 N at 2.00 Å [GeN₆ octahedron, angles 86 to 94°]. N has 4 Ge (1 at 1.90 and 3 at 2.00 Å). The shortest Ge–Ge distance is 2.92 Å.", "Formation energy: 0.008 eV per atom, from Ge (space group Fd-3m) and N₂ molecules.", "Magnetism: no moments survive from a start with parallel spins.", "Band gap (r²SCAN): 2.59 eV, indirect, from a point near k = (0.56, 0.56, 0) to Γ. The least direct gap is 2.62 eV, at Γ. Here k is in the reciprocal axes of the conventional cell."]}, "run_times": {"this_calculation": ["ABINIT, r²SCAN single point, 2 runs (14 atoms): 98 s (5×5×5 k-mesh) and 2.5 min (4×4×4 k-mesh, spin-polarised, light settings) on 16 vCPUs (AMD EPYC).", "The learned potential PET-OMat, finite-difference Hessian to precondition DFT's relaxation (14 atoms): 10 s on 4 vCPUs (AMD EPYC).", "ABINIT, r²SCAN relaxation (14 atoms, 4×4×4 k-mesh, 2 steps): 2.9 min on 16 vCPUs (AMD EPYC).", "ABINIT, r²SCAN single point with band energies (14 atoms, 4×4×4 k-mesh, bands at 41 k-points): 2.4 min on 16 vCPUs (AMD EPYC).", "Together these used 2.5 vCPU-hours."]}}